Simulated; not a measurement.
{"formula": "LiUF5", "space_group": "I4_1/a", "property": "effective masses", "method": {"name": "r²SCAN+U without spin–orbit coupling or phonons, as the bare bands' conductivity masses, averaged over each edge's carriers at 300 K", "program": "The DFT code and BoltzTraP2 26.3.1"}, "notes": ["A carrier's mass is the harmonic mean over directions.", "The distance to the next band is the least at one k-point, among the states within 0.1 eV of the edge.", "A density-of-states mass is that of one band with both spins which would hold as many carriers.", "The moments are held in their order, which a real crystal may have lost at 300 K. Another order, even of nearly the same energy, can halve or double a heavy mass.", "Values are capped at 50 mₑ. A heavier mass is only rough, and the interpolation's noise can make it far too light.", "These masses can depend strongly on the U, and with the same U two codes differed by a quarter in one of our tests. Real carriers in such a crystal may hop as small polarons, which are left out.", "In reality an actinide's 5f bands are much changed by spin–orbit coupling and by correlation, which are left out, so the figures for any edge that is made of them are only a rough guide.", "The remaining notes are on the crystal's structure and ground state.", "The ground state's moments on uranium are the spins alone, without the orbital moments that spin–orbit coupling brings. The real moments on uranium, and their order, may be quite different, or they may vanish.", "In our tests on UO₂, CeO₂ and CeF₃, the gap in r²SCAN+U was about 1 to 3 eV too narrow (against the measured gaps in Chen and Kaltsoyannis, J. Phys. Chem. C 126, 11426, 2022; Lukens et al., Chemical Science, 2023; and Itoh et al., Journal of Luminescence, 2009).", "r²SCAN+U can choose the wrong magnetic order, or give one to a crystal that really has none."], "caution": "Some of these results are doubtful; see the notes after them.", "structure": {"origin_choice": 2, "cell": {"a": 14.866, "c": 6.511}, "sites": [["Li", "16f", 0.0634, 0.1687, 0.2732], ["U", "16f", 0.0608, 0.0562, 0.7492], ["F", "16f", 0.0364, 0.0527, 0.3731], ["F", "16f", 0.0495, 0.1705, 0.9806], ["F", "16f", 0.066, 0.3568, 0.6742], ["F", "16f", 0.0721, 0.4559, 0.9961], ["F", "16f", 0.1565, 0.4541, 0.3854]], "relaxed_in": "r²SCAN+U (U = 1 eV on uranium)", "starting_structure": "a measured one from the Crystallography Open Database"}, "values": {"electron_mass_mₑ": "over 50", "electron_masses_by_direction_mₑ": {"in the ab plane": "over 50", "along c": "over 50"}, "electron_density_of_states_mass_mₑ": 11, "effective_density_of_conduction_states_at_300_K_per_cm3": 9.1e+20, "conduction_bottom_at": "Γ", "distance_to_the_next_conduction_band_of_its_spin_eV": 0.0, "distance_to_the_conduction_bottom_of_the_other_spin_eV": 1.09, "hole_mass_mₑ": 25, "hole_masses_by_direction_mₑ": {"in the ab plane": 21, "along c": 42}, "hole_density_of_states_mass_mₑ": 8.0, "effective_density_of_valence_states_at_300_K_per_cm3": 5.7e+20, "valence_top_at": "Γ", "distance_to_the_next_valence_band_of_its_spin_eV": 0.0, "distance_to_the_valence_top_of_the_other_spin_eV": "over 3"}, "ground_state": {"method": "r²SCAN+U", "program": "dft", "energy_above_hull_meV_per_atom": 0, "magnetic_order": "ferromagnetic", "kind_of_order_is_decided_in_this_method": false}, "notes_on_the_results": {"notes": ["Electrons, whose edge lies at Γ: 65 mₑ in the ab plane and 58 along c, with a harmonic mean of 62. Their density-of-states mass, that of one band with both spins which would hold as many carriers as all their valleys do, is 11.0 mₑ. At the edge's own wavevector, the next band of its spin lies 0.07 eV higher. Among the states within 0.1 eV of the edge, that vertical distance falls to zero. The other spin's edge lies about 1.09 eV higher.", "Holes, whose edge lies at Γ: 21.1 mₑ in the ab plane and 41.8 along c, with a harmonic mean of 25.3. Their density-of-states mass, that of one band with both spins which would hold as many carriers as all their valleys do, is 8.03 mₑ. At the edge's own wavevector, the next band of its spin lies 0.08 eV lower. Among the states within 0.1 eV of the edge, that vertical distance falls to zero. The other spin's edge lies about 3.26 eV lower.", "The gap of these bands, 1.71 eV, is well under HSE06's, 3.34, so their edges may be other states than the real ones, or have other shapes.", "The remaining notes are on the crystal's structure and ground state.", "The magnetic order is undecided, since the lowest states are too close to rank with confidence."], "on_the_method": {"known_error": "We have no test on magnets or on bands as narrow as its electrons' and holes', whose masses depend strongly on the functional and the U, and whose real carriers often hop as small polarons."}}, "run_times": {"this_property": ["r²SCAN+U single point with band energies, 6 runs (56 atoms, 81 k-points, spin-polarised): from 3.2 min (bands at 15 k-points) to 10 min (bands at 160 k-points) on 16 vCPUs (AMD EPYC), summing to 44 min.", "BoltzTraP2, band interpolation and Boltzmann transport (56 atoms, 32 bands, 29 irreducible k-points): 5 s on 4 vCPUs (AMD EPYC).", "Together these used 12 vCPU-hours."]}}